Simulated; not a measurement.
{"formula": "La6BiSb3As2", "space_group": "C2/m", "property": "band gap", "method": {"name": "HSE06, without phonons or spin–orbit coupling, but for the values that name the coupling", "program": "dft", "known_error": "In our tests HSE06 closed several narrow gaps, of up to 0.3 eV, and an optical one of 0.75 eV. A zero can also be false where the real crystal has a lower symmetry."}, "values": {"band_gap_eV": 0.0, "band_gap_with_spin_orbit_eV": 0.0}, "structure": {"cell": {"a": 19.809, "b": 4.539, "c": 9.113, "beta": 103.31}, "sites": [["La", "4i", 0.1694, 0, 0.0952], ["La", "4i", 0.1704, 0, 0.5755], ["La", "4i", 0.4949, 0, 0.7438], ["Bi", "2a", 0, 0, 0], ["Sb", "2c", 0, 0, 0.5], ["Sb", "4i", 0.3354, 0, 0.1682], ["As", "4i", 0.3318, 0, 0.6643]], "relaxed_in": "r²SCAN+rVV10", "starting_structure": "a calculated one from the Alexandria database"}, "ground_state": {"method": "r²SCAN+rVV10", "program": "dft", "energy_above_hull_meV_per_atom": 23, "band_gap_eV": 0.0, "band_gap_with_spin_orbit_eV": 0.0, "magnetic_order": "none"}, "notes_on_the_results": {"notes": ["The valence and conduction bands overlap, by at least 0.31 eV.", "When HSE06 is made self-consistent with spin–orbit coupling, any gap is still under 0.05 eV.", "The remaining notes are on the crystal's structure and ground state.", "Spin–orbit coupling takes the ground state's density of states at the Fermi level from 0.07 to 0.10 per eV per atom."]}, "run_times": {"this_property": ["HSE06 single point with band energies (12 atoms, 36 k-points, bands at 3 k-points): 36 s on 16 vCPUs (AMD EPYC).", "HSE06+SOC single point with band energies (12 atoms, 36 k-points, bands at 1 k-point): 2.0 min on 32 vCPUs (AMD EPYC).", "Together these used 74 vCPU-minutes."]}}